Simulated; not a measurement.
{"formula": "Ba8Mg2In", "space_group": "C2/m", "property": "plasma frequency and Fermi velocity", "method": {"name": "r²SCAN", "program": "The DFT code and BoltzTraP2 26.3.1", "known_error": "In our tests on 28 metals, its plasma frequencies missed the measured ones by 13% in the median and were mostly too high, most of all in the magnets Fe and FeSn, at 1.7 and 2.6 times the measured."}, "notes": ["BoltzTraP2 interpolated the bands from 814 irreducible k-points. The sums over the Fermi surface are at 300 K, without spin–orbit coupling. The plasma frequency is Drude's, unscreened. All electrons are taken to have one mean free path λ, which isn't calculated. Correlations that make electrons heavier are left out.", "These are the figures of the magnetic order that is given, and can change much with that order."], "caution": "The crystal's structure or ground state is in some doubt; see the notes after the results.", "values": {"plasma_frequency_eV": 1.17, "rms_fermi_velocity_1e5_m_per_s": 2.01, "resistivity_times_mean_free_path_1e-16_ohm_m2": 79.3, "lowest_plasma_frequency_eV": 1.08, "highest_plasma_frequency_eV": 1.29, "resistivity_times_mean_free_path_along_best_axis_1e-16_ohm_m2": 72.1, "resistivity_times_mean_free_path_along_worst_axis_1e-16_ohm_m2": 89.5, "spin_polarisation_of_current_percent": 71}, "structure": {"cell": {"a": 22.038, "b": 6.257, "c": 8.575, "beta": 108.35}, "sites": [["Ba", "4i", 0.0933, 0, 0.4321], ["Ba", "4i", 0.1574, 0, 0.9538], ["Ba", "4i", 0.2962, 0, 0.703], ["Ba", "4i", 0.4765, 0, 0.2049], ["Mg", "4i", 0.3167, 0, 0.2908], ["In", "2a", 0, 0, 0]], "relaxed_in": "r²SCAN", "starting_structure": "a calculated one from the Alexandria database"}, "ground_state": {"method": "r²SCAN", "program": "dft", "energy_above_hull_meV_per_atom": 25, "magnetic_order": "ferrimagnetic", "kind_of_order_is_decided_in_this_method": false}, "notes_on_the_results": {"notes": ["The plasma frequency is 1.29 eV at 2° from a, 1.14 along b and 1.08 at 2° from the normal to the ab plane, with a root mean square of 1.17.", "The resistivity times λ is 72.1 × 10⁻¹⁶ Ω m² along a, 78.3 along b and 89.5 normal to the ab plane, with a harmonic mean of 79.3.", "The mean plasma frequency is 1.08 eV for the majority spin and 0.45 eV for the minority spin, which add in squares. In these sums the two spins have 0.45 and 0.22 states per eV and atom, with root-mean-square velocities of 2.26 and 1.35 × 10⁵ m/s. With one relaxation time, the current's spin polarisation is 71%, in favour of the majority spin.", "The remaining notes are on the crystal's structure and ground state.", "The magnetic order is undecided, since the lowest states are too close to rank with confidence. DFT often gives a metal weak moments that the real one lacks, so this one's may not be real."]}, "run_times": {"this_property": ["r²SCAN single point with band energies, 7 runs (11 atoms, 200 k-points, spin-polarised): from 62 s (bands at 43 k-points) to 2.3 min (bands at 814 k-points) on 16 vCPUs (AMD EPYC), summing to 11 min.", "BoltzTraP2, band interpolation and Boltzmann transport, 4 runs (11 atoms): from 3 s (16 bands, 43 irreducible k-points) to 5 s (17 bands, 814 irreducible k-points) on 4 vCPUs (AMD EPYC), summing to 16 s.", "Together these used 3.1 vCPU-hours."]}}